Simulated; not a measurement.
{"formula": "ZrTeS4", "space_group": "C2/m", "property": "band gap", "method": {"name": "HSE06, without phonons or spin–orbit coupling, but for the values that name the coupling", "program": "dft", "known_error": "In our tests on 150 semiconductors to which it gave 1 to 4 eV, HSE06 missed the measured gap by 0.3 eV on average, and was up to about 1 eV too narrow in ionic ones."}, "notes": ["The change that spin–orbit coupling makes to the gap is from HSE06 made self-consistent with it.", "In our tests on 16 gaps under 4 eV, HSE06 with the coupling was 0.2 eV narrower than measured on average, and it can be 1 eV narrower in an ionic crystal.", "Coordinates of k are in the reciprocal axes of the conventional cell."], "values": {"band_gap_eV": 1.41, "gap_type": "direct", "valence_top_at": "zone-boundary point k = (0, 0, 0.5)", "conduction_bottom_at": "zone-boundary point k = (0, 0, 0.5)", "least_direct_gap_eV": 1.41, "band_gap_with_spin_orbit_eV": 1.29, "least_direct_gap_with_spin_orbit_eV": 1.29}, "structure": {"cell": {"a": 13.362, "b": 3.725, "c": 6.569, "beta": 118.94}, "sites": [["Zr", "2a", 0, 0, 0], ["Te", "2d", 0, 0.5, 0.5], ["S", "4i", 0.1266, 0, 0.802], ["S", "4i", 0.378, 0, 0.7164]], "relaxed_in": "r²SCAN+rVV10", "starting_structure": "a calculated one from the Alexandria database"}, "ground_state": {"method": "r²SCAN+rVV10", "program": "dft", "energy_above_hull_meV_per_atom": 104, "band_gap_eV": 1.07, "band_gap_with_spin_orbit_eV": 0.97, "magnetic_order": "none"}, "run_times": {"this_property": ["HSE06 single point with band energies, 2 runs (6 atoms): 7 s (108 k-points, bands at 4 k-points) and 17 s (36 k-points, bands at 1 k-point) on 16 vCPUs.", "HSE06+SOC single point with band energies (6 atoms, 36 k-points, bands at 1 k-point): 59 s on 16 vCPUs (Intel Xeon).", "Together these used 22 vCPU-minutes."]}}